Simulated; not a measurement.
{"formula": "ZrTiIr", "space_group": "Pnma", "property": "relaxed structure and formation energy", "method": {"name": "r²SCAN", "program": "dft", "known_error": "On alloys and other crystals with few anions or none in our tests, it missed measured formation enthalpies by 0.05 eV per atom and volumes by 1.5% on average. Its competing phases and elements may have used any of our builds. Put on one zero, their energies agreed within 0.13 meV per atom in nine of ten, but about one magnetic run in fifty ended in another state."}, "notes": ["A learned potential took the relaxation's first steps, and DFT finished it. No distortion of lower symmetry was looked for, except any that an order of spins or orbitals brings, so the crystal may be unstable against one.", "The values with spin–orbit coupling rest on a further run, with no atom moved. All the others leave it out.", "The hull is built from a list of measured and predicted phases of these elements, in the same method. Most of those were relaxed by a learned potential and then loosely by DFT, which in a few left the potential's cell as it was.", "In our tests the cohesive energies of 22 transition metals missed by 0.4 eV per atom on average, and a compound carries its elements' errors in proportion.", "The states at the Fermi level are averaged over about 0.1 eV.", "The formation energy is relative to ω-Zr (lower in r²SCAN than its usual form), ω-Ti (lower in r²SCAN than its usual form) and fcc Ir."], "values": {"formation_energy_eV_per_atom": -0.813, "energy_above_hull_meV_per_atom": 24, "cohesive_energy_eV_per_atom": 6.65, "band_gap_eV": 0.0, "states_at_fermi_level_per_eV_per_atom": 0.75, "unenhanced_sommerfeld_coefficient_mJ_per_K2_per_mol_of_atoms": 1.76, "density_g_per_cm3": 9.98, "volume_Å3_per_atom": 18.37, "magnetic_order": "none", "formation_energy_with_spin_orbit_eV_per_atom": -0.819, "band_gap_with_spin_orbit_eV": 0.0, "states_at_fermi_level_with_spin_orbit_per_eV_per_atom": 0.68, "dimensions_of_bonding": 3, "is_polar": false, "nearest_neighbours_Å": {"Ti–Ir": 2.53, "Zr–Ir": 2.68}, "neighbours": {"Zr": "5 Ir (1 at 2.68, 2 at 2.88 and 2 at 3.18 Å), 6 Ti (2 at 3.04, 1 at 3.12 and 3 at 3.22 Å) and 4 Zr (2 at 3.44 and 2 at 3.57 Å)", "Ti": "4 Ir (1 at 2.53, 2 at 2.60 and 1 at 2.70 Å), 6 Zr (2 at 3.04, 1 at 3.12 and 3 at 3.22 Å) and 2 Ti at 3.14 Å", "Ir": "4 Ti (1 at 2.53, 2 at 2.60 and 1 at 2.70 Å) and 5 Zr (1 at 2.68, 2 at 2.88 and 2 at 3.18 Å)"}, "lowest_mixture_of_other_formulas": [{"formula": "Zr3Ti2Ir3", "space_group": "P6_3/mcm", "share_of_atoms": 0.762, "formation_energy_eV_per_atom": -0.869, "structure_is_by_analogy": true}, {"formula": "Zr2Ti3Ir", "space_group": "R-3m", "share_of_atoms": 0.143, "formation_energy_eV_per_atom": -0.475, "structure_is_by_analogy": true}, {"formula": "Ti3Ir", "space_group": "Pm-3n", "share_of_atoms": 0.095, "formation_energy_eV_per_atom": -0.614, "structure_is_from": "the Materials Project"}], "energy_above_that_mixture_meV_per_atom": -24}, "structure": {"cell": {"a": 6.536, "b": 4.317, "c": 7.812}, "sites": [["Zr", "4c", 0.0099, 0.25, 0.1814], ["Ti", "4c", 0.1473, 0.25, 0.5775], ["Ir", "4c", 0.2602, 0.25, 0.91]], "relaxed_in": "r²SCAN", "before_relaxation": {"source": "a guess, made by putting other elements into another crystal's structure, and relaxing or resizing it with learned potentials", "space_group": "Pnma", "cell": {"a": 6.574, "b": 4.309, "c": 7.72}, "sites": [["Zr", "4c", 0.011, 0.25, 0.1815], ["Ti", "4c", 0.1459, 0.25, 0.5754], ["Ir", "4c", 0.2599, 0.25, 0.9061]]}}, "notes_on_the_results": {"notes": ["The crystal lies 24 meV per atom above another structure of this formula, one from Alexandria in space group Imma. That structure has a formation energy of −0.837 eV per atom and 17.5 Å³ per atom, and is listed with 6 atoms in its primitive cell. On its own mesh of k-points, that structure's gap is zero in r²SCAN.", "The relaxed crystal is itself among the listed phases, one built by analogy with a form of ZrIrGe.", "No lower state came from starting with parallel or opposed spins."]}, "run_times": {"relaxation_and_ground_state": ["The learned potential PET-MAD, first guess at the structure, which DFT may not use (12 atoms): 10 s on 4 vCPUs (AMD EPYC).", "r²SCAN single point, 8 runs (12 atoms): from 16 s (160 k-points, light settings) to 93 s (144 k-points, spin-polarised, light settings) on 4 vCPUs (Intel Xeon), summing to 5.3 min.", "r²SCAN single point, 4 runs: from 14 s (12 atoms, 144 k-points, spin-polarised, light settings) to 45 s (24 atoms, 80 k-points, spin-polarised, light settings) on 16 vCPUs (Intel Xeon), summing to 2.0 min.", "r²SCAN relaxation (12 atoms, 200 k-points, 7 steps): 13 s on 16 vCPUs (Intel Xeon).", "r²SCAN single point with band energies (12 atoms, 210 k-points, bands at 198 k-points): 18 s on 16 vCPUs (Intel Xeon).", "r²SCAN single point with density of states (12 atoms, 108 k-points, 864-point k-mesh for the density of states): 18 s on 16 vCPUs (Intel Xeon).", "r²SCAN+SOC single point with density of states (12 atoms, 108 k-points, 864-point k-mesh for the density of states): 52 s on 16 vCPUs (Intel Xeon).", "Together these used 81 vCPU-minutes."]}}